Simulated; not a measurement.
{"formula": "La2Cu2O5", "space_group": "C2/m", "property": "magnetic ground state among collinear orders", "method": {"name": "r²SCAN", "program": "dft", "known_error": "On insulators without a U in our tests, it told rightly whether a magnet has a net moment or is an antiferromagnet in 124 of 135, missed measured ordered moments by 0.4 μB on average, and gave an order to 9 of 22 that really have none. Its competing phases and elements may have used one too. Put on one zero, their energies agreed within 0.13 meV per atom in nine of ten, but about one magnetic run in fifty ended in another state."}, "notes": ["The moments are spins alone, and a site's is that within a sphere whose radius is about 0.4 of its atom's shortest bond.", "A label such as O2 counts that element's sites, in the structure's order."], "caution": "Some of these results are doubtful; see the notes after them.", "values": {"magnetic_order": "antiferromagnetic", "kind_of_order_is_decided_in_this_method": true, "net_moment_μB_per_formula_unit": 0.0, "site_moments_μB": {"Cu": [0.48, -0.48], "O2": [0.06, -0.06]}, "list_of_orders": [{"order": "the ground state's order (spins opposed in all of the Cu–Cu pairs at 3.15 Å, all at 3.80 Å, all at 4.04 Å and half at 4.37 Å)", "energy_meV_per_magnetic_atom": -84}, {"order": "spins opposed in none of the Cu–Cu pairs at 3.15 Å, all at 3.80 Å, all at 4.04 Å and half at 4.37 Å", "energy_meV_per_magnetic_atom": -83}, {"order": "spins opposed in all of the Cu–Cu pairs at 3.15 Å, none at 3.80 Å, all at 4.04 Å and half at 4.37 Å", "energy_meV_per_magnetic_atom": -50}, {"order": "spins opposed in none of the Cu–Cu pairs at 3.15 Å, none at 3.80 Å, all at 4.04 Å and half at 4.37 Å", "energy_meV_per_magnetic_atom": -49}, {"order": "parallel spins (0.3 μB on Cu)", "energy_meV_per_magnetic_atom": 0}]}, "structure": {"cell": {"a": 13.105, "b": 4.032, "c": 5.105, "beta": 110.34}, "sites": [["La", "4i", 0.3811, 0, 0.6791], ["Cu", "4i", 0.0955, 0, 0.7923], ["O", "2a", 0, 0, 0], ["O", "4i", 0.185, 0, 0.5765], ["O", "4i", 0.4123, 0, 0.2077]], "relaxed_in": "r²SCAN", "starting_structure": "a calculated one from the Alexandria database"}, "ground_state": {"method": "r²SCAN", "program": "dft", "energy_above_hull_meV_per_atom": 26}, "notes_on_the_results": {"notes": ["By their coarse meshes of k-points, the list's energies can be several meV off.", "Another structure of this formula, a measured one (COD 2005541) in space group Pbam, lies 10 meV per atom below the crystal.", "Spins are opposed in all of the Cu–Cu pairs at 3.16 Å and in all at 3.80 Å. The pairs that O bridges at over 140° are Cu–O–Cu at 3.80 Å (180°) and 4.03 Å (174°), all opposed.", "This is the lowest state found from 13 collinear starts. The list's distances and energies, per Cu, are from rougher runs with fewer k-points, on the structure relaxed from parallel spins. With the two compared states relaxed and with the full k-points, this state lies 80 meV per Cu below parallel spins. The list leaves out further states, from +0.8 up. In the list, the state at 0 is a metal.", "Without a U, the gap in r²SCAN of a compound with moments on an open d shell can be several times too narrow."]}}